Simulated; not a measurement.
{"formula": "MnSbF2", "space_group": "R-3m", "property": "orbital make-up of the electronic states", "method": {"name": "r²SCAN+U+rVV10 (U = 1.7 eV on Mn), with Löwdin's projections of the states", "program": "our DFT code", "known_error": "In our tests on eleven compounds of Cr to Ni, VASP's U, which acts on other orbitals than our DFT code's, gave the d states 1 to 9 points more of the valence edge, in one made the lowest empty state another band's, and moved the d states' centre up by up to 0.4 eV and the anion's p down by up to 0.6 in the five where those were compared, while another choice of orbitals often changes a share by 10 to 60% of itself."}, "notes": ["Our DFT code projects the states on free atoms' orbitals, made orthogonal by Löwdin's method, and our own script averages over energy, so counts and shares are approximate.", "A shell's centre is the mean energy of the middle 80% of its filled states, over all its element's atoms, and its marks are the means around their 10% and 90% points. Its count includes its share of the bonds, so a formally empty shell has one too.", "What a shell has below the lowest energy that is counted, as in the 2s bands of N, O and F, is left out, so its count can be short.", "Energies are from the Fermi level, and states are counted down to −12 eV, or −17 for Sb 5s. A shell may have gaps between its marks, so its centre is a mean and needn't be a level. Weight in a distant band can pull a mark far out, and the centre too.", "The U lowers the filled states of the shell that it acts on and raises the empty ones, so these figures depend on its size.", "Densities of states are of both spins, and are converged to about 5%, except beside narrow peaks and in dips. Those at the Fermi level are averaged over about 0.1 eV, so beside a steep edge they take in its tail.", "The rest of the states lies in shells that aren't named, such as most elements' outer s, or in no orbital, as between the atoms. Most metals' empty p shells aren't projected on, so their neighbours' counts and shares take in part of that weight.", "These states are calculated without spin–orbit coupling, which would split Sb 5p.", "The remaining notes are on the crystal's structure and ground state.", "r²SCAN+U+rVV10 can choose the wrong magnetic order, or give one to a crystal that really has none."], "caution": "The crystal's structure or ground state is in some doubt; see the notes after the results.", "values": {"filled_shells": {"Mn 3d": {"electrons_per_atom": 5.1, "centre_eV": -4.31, "lower_mark_eV": -7.8, "upper_mark_eV": -2.6}, "Sb 5s": {"electrons_per_atom": 1.9, "centre_eV": -8.87, "lower_mark_eV": -11.3, "upper_mark_eV": -4.4}, "Sb 5p": {"electrons_per_atom": 3.1, "centre_eV": -2.4, "lower_mark_eV": -7.3, "upper_mark_eV": -0.4}, "F 2p": {"electrons_per_atom": 5.7, "centre_eV": -7.06, "lower_mark_eV": -8.3, "upper_mark_eV": -5.1}}, "states_at_the_fermi_level_per_eV_per_atom": 0.22, "mean_states_per_eV_per_atom_in_ranges_from_the_fermi_level": {"−1.5 to 0 eV": 0.2, "−0.3 to 0 eV": 0.23, "0 to 0.3 eV": 0.23, "0 to 1.5 eV": 0.23}, "shares_at_the_fermi_level_percent": {"Sb 5p": 91, "Sb 5s": 4, "F 2p": 1, "the rest": 3}, "states_at_the_fermi_level_per_eV_per_atom_of_its_element": {"Mn 3d": 0.002, "Sb 5s": 0.04, "Sb 5p": 0.81, "F 2p": 0.004}}, "structure": {"cell": {"a": 3.224, "c": 26.489}, "sites": [["Mn", "3a", 0, 0, 0], ["Sb", "3b", 0, 0, 0.5], ["F", "6c", 0, 0, 0.3709]], "relaxed_in": "r²SCAN+U+rVV10 (U = 1.7 eV on Mn)", "starting_structure": "a calculated one from the Alexandria database"}, "ground_state": {"method": "r²SCAN+U+rVV10", "program": "our DFT code", "energy_above_hull_meV_per_atom": 315, "magnetic_order": "ferromagnetic", "kind_of_order_is_decided_in_this_method": false}, "notes_on_the_results": {"notes": ["Within 1.5 eV of the Fermi level the density of states, per eV and atom and averaged over about 0.1 eV, is highest (0.34) at +0.50 eV. It stays above half of that from −0.83 to +1.23 eV. Within 1.5 eV of the Fermi level it is lowest (0.10) at −1.00 eV.", "The remaining notes are on the crystal's structure and ground state.", "The magnetic order is undecided, since the lowest states are too close to rank with confidence.", "The electrons with a U may settle in several states, and this is the lowest that a search found in this cell.", "The crystal comes out as a metal with its U, which suits insulators: a U favours moments, and an order of charges or orbitals that would open a gap can be missed."]}, "run_times": {"this_property": ["Our DFT code, r²SCAN+U+rVV10 single point with density of states, 2 runs (4 atoms, 24×24×24 k-mesh for the density of states, spin-polarised): 44 s (13×13×13 k-mesh) and 87 s (19×19×19 k-mesh) on 16 vCPUs (AMD EPYC)."]}}